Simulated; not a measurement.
{"formula": "ScInSe2", "space_group": "R3m", "property": "Raman spectrum", "method": {"name": "harmonic modes at Γ, from force constants by displacements in r²SCAN+rVV10, and Born charges and Raman tensors by perturbation theory in r²SCAN, with Placzek's formula for a powder's areas at 532 nm and 300 K, off resonance", "program": "The DFT code, with our own scripts for the modes, their symmetries and their areas", "known_error": "In our tests on 40 insulators, half of 110 measured Raman lines were met within 1.4%, and nine in ten within 7%."}, "notes": ["Those differ slightly, which adds to the error of any difference between the runs, and can by itself fail a check.", "Strongest means of largest area. Widths aren't calculated, and a narrow line may stand taller.", "Only a few kinds of bond are examined in naming a mode's motion, so it may also stretch others.", "Stability away from Γ wasn't calculated."], "caution": "Some of these results are doubtful; see the notes after them.", "structure": {"cell": {"a": 3.869, "c": 23.192}, "sites": [["Sc", "3a", 0, 0, 0], ["In", "3a", 0, 0, 0.168], ["Se", "3a", 0, 0, 0.3999], ["Se", "3a", 0, 0, 0.6007]], "relaxed_in": "r²SCAN+rVV10", "starting_structure": "a calculated one from the Alexandria database"}, "values": {"lines_allowed_by_symmetry": 6, "strongest_line_cm-1": null, "strongest_line_percent_of_area": null, "strongest_line_efficiency_1e-9_per_cm_per_sr": null, "total_efficiency_1e-9_per_cm_per_sr": null, "lines": [{"frequency_cm-1": 44, "symmetry": "E", "area_percent_of_strongest": null, "kinetic_energy_and_motion": "In 64%, Se 27%"}, {"frequency_cm-1": 56, "symmetry": "A1", "area_percent_of_strongest": null, "kinetic_energy_and_motion": "In 60%, Se 39%"}, {"frequency_cm-1": 127, "symmetry": "E", "area_percent_of_strongest": null, "kinetic_energy_and_motion": "Se 100%"}, {"frequency_cm-1": 171, "symmetry": "A1", "area_percent_of_strongest": null, "kinetic_energy_and_motion": "Se 100%"}, {"frequency_cm-1": 184, "symmetry": "E", "area_percent_of_strongest": null, "kinetic_energy_and_motion": "Sc 77%, Se 23%; stretches Sc–Se"}, {"frequency_cm-1": 277, "symmetry": "A1", "area_percent_of_strongest": null, "kinetic_energy_and_motion": "Sc 85%; stretches Sc–Se"}], "optical_modes_by_where_symmetry_allows_them": {"Raman and infrared": "3A1 + 3E"}, "mean_electronic_permittivity": null}, "ground_state": {"method": "r²SCAN+rVV10", "program": "dft", "energy_above_hull_meV_per_atom": 46, "magnetic_order": "none"}, "notes_on_the_results": {"notes": ["In r²SCAN+rVV10 the crystal has almost no gap, so any laser would be in resonance.", "In r²SCAN+rVV10 the gap is only 0.07 eV, under our limit of 0.1 eV, below which the response to a field may not be converged. So the lines' areas, the permittivity and any longitudinal frequency are unsettled, and nothing that rests on them counts as a value.", "Its lines under 50 cm⁻¹ aren't counted among the strongest, in the shares or in the efficiencies. They lie close to the laser's own line, and their areas go nearly as the inverse square of an unsure frequency. As calculated, and in percent of the strongest line above 50 cm⁻¹, the area is 89 at 44 cm⁻¹.", "By the unsettled areas, the line of largest area above 50 cm⁻¹, at 171 cm⁻¹ and of symmetry A1, has an efficiency of 5271 × 10⁻⁹ per cm and steradian, and 67% of the area of all the transverse lines above 50 cm⁻¹. Together, they have 7842 × 10⁻⁹ per cm and steradian.", "In the vibration at 171 cm⁻¹, with the largest move of an atom taken as 0.1 Å, the first-order changes of length include +0.06 Å for Sc–Se (2.71 to 2.72 Å long).", "With a least direct gap of only 1.15 eV in r²SCAN+rVV10, the Raman strengths are rough, and in our test a gap of 1.2 eV gave ZnO the wrong strongest line. They grow fast as a gap narrows, so any error in the gap shows in them, and a laser of 2.33 eV that is near the real gap, or above it, gives other strengths, by resonance.", "Polar modes are given at their transverse frequencies, with only the Raman area that is scattered within about 15 cm⁻¹ of those. Their longitudinal and oblique waves scatter at other frequencies, up to 301 cm⁻¹, and are left out of the lines, the total and the shares.", "The remaining notes are on the crystal's structure and ground state.", "Another structure of this formula, one built by analogy with a form of TlScSe₂, in space group R-3m, lies 10 meV per atom below the crystal.", "In r²SCAN+rVV10, a gap as narrow as this crystal's is often half the real one, or less."]}, "run_times": {"this_property": ["r²SCAN+rVV10 finite-difference Γ-point phonons with their ground state (4 atoms, 2,646 k-points): 2.9 min on 16 vCPUs (AMD EPYC).", "r²SCAN+rVV10 finite-difference Γ-point phonons with their ground state (4 atoms, 256 k-points): 19 s on 16 vCPUs (AMD EPYC).", "r²SCAN DFPT permittivity and Born charges with their ground state (4 atoms, 256 k-points, 500-point k-mesh for the density and further k-points of its own for the field's response): 81 s on 4 vCPUs (AMD EPYC).", "r²SCAN DFPT Raman tensors and χ⁽²⁾ with their ground state (4 atoms, 6×6×6 k-mesh, 16×16×16 k-mesh for the density and further k-points of its own for the field's response): 4.5 min on 16 vCPUs (AMD EPYC).", "Together these used 2.1 vCPU-hours."]}}